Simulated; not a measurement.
{"fragment": "cyclo[CH2CH2CH2CH2CH2CH2]", "formula": "C6H12", "face": "γ-TiAl(110)", "about": "Part of a network of reactions for the thermal atomic layer deposition of TiAl on itself. The slab was cut from the crystal at rev-vdW-DF2's lattice (a = 2.808, c = 4.064 Å), and is 8.4 Å thick, with its lowest 57% of atoms held and Al outermost. Its indices are those of the usual four-atom cell, whose a is √2 times that one. In rev-vdW-DF2 it had the lowest surface energy, by only 1 to 3%, of 8 endings of 5 low-index faces that aren't polar, each in its smallest cell, at chemical potentials midway between those of the film's equilibria with its two neighbouring solids. In rev-vdW-DF2's tests of this slab with Cl, CO and an adatom, a finer k-mesh than the energies' moved an energy of adsorption by up to 0.02 eV (1.3%), a wider cell (where the site was the same) by 0.02 eV (1.4%), and more held layers by 0.09 eV (6.0%), where the percentages are of those energies' mean size. The film is taken to be this form of the crystal, though it may grow in another, or be amorphous. The clean slab has no moment in rev-vdW-DF2, but r²SCAN+rVV10 has a magnetic state that is 5 meV an atom lower, which isn't used.", "method": "Plane-wave PAW DFT. rev-vdW-DF2 made the structures and vibrations, from starts that learned potentials proposed, and r²SCAN+rVV10, optB88-vdW and RPBE are single points on those structures. optB88-vdW is close kin to rev-vdW-DF2, so their agreement shows little, and RPBE has no dispersion, so it binds large fragments too weakly. A star marks what is adsorbed. Each fragment is alone in its cell on a clean face, where a film that grows is crowded and rough. Energies are electronic, with no zero-point energy unless they say so. The slab is Al48Ti36, with its lowest 48 atoms held, in a cell of 1.37 nm² by 27.5 Å, with a dipole correction. Its k-mesh is 2×2 shifted for structures and 3×3 for energies, which are extrapolated from a Gaussian smearing of 0.2 eV. Each energy had a search for lower electronic states. rev-vdW-DF2's also tested for a magnet, and the other methods have spin only where it found one. Free molecules and solids were relaxed in rev-vdW-DF2 too, in cells and meshes of their own, and each method has one cutoff for them and the slab. Atoms count as bonded within 1.22 times the sum of their covalent radii plus 0.1 Å, and hollows of different stacking aren't told apart. Wavenumbers are with the slab held still, so by the reduced mass the stretch of a bond to one of its atoms is too low, by up to about half where that atom is much the lighter.", "search": "The learned potential PET-MAD relaxed 112 starts, which were made by docking it at random sites. It then tried 96 changes to the lowest. Another learned potential relaxed 144 more starts. DFT relaxed 5 of the proposed structures.", "known_errors": ["Against 9 binding energies of H, O and small molecules on Ru, Rh and Ir, derived from measurements, the mean absolute error was 0.33 eV (29% of the mean size) in rev-vdW-DF2, 0.49 (43%) in r²SCAN+rVV10, 0.33 (29%) in optB88-vdW and 0.29 (25%) in RPBE. In rev-vdW-DF2, all of them were too strong. RPBE's error is mostly that of NH₃ and two alkanes, which it binds too weakly or not at all. In rev-vdW-DF2, 7 differences between them of over 0.2 eV (0.61 on average) were 25% off, and 100% had the right sign. So rev-vdW-DF2 missed our pass mark (0.2 eV and 25%, with differences under 50% off and 85% right in sign). Trends between faces are barely tested. No measured case had a halogen, a precursor or a large ligand, or was on Mo or a compound.", "A random 75 early fragments were searched again, about three times as hard and from another seed. In rev-vdW-DF2 that found a state over 0.1 eV lower (3% of a mean formation energy) in 6 of them, by at most 0.8 eV. The larger ones among them had had about 50 to 65 starts on PET-MAD, where later ones have 112."], "adsorption_energy_eV": {"reaction": "cyclo[CH2CH2CH2CH2CH2CH2](g) → cyclo[CH2CH2CH2CH2CH2CH2]*", "rev-vdW-DF2": -0.39, "r²SCAN+rVV10": -0.37, "optB88-vdW": -0.48, "RPBE": 0.17, "range": "0.65 eV, 184% of their mean size (0.11 eV without RPBE)", "signs": "differ, but only by RPBE's"}, "formation_energy_eV": {"reaction": "6 CH4(g) → cyclo[CH2CH2CH2CH2CH2CH2]* + 6 H2(g)", "rev-vdW-DF2": 3.42, "r²SCAN+rVV10": 3.98, "optB88-vdW": 3.34, "RPBE": 4.88, "range": "1.54 eV, 39% of their mean size (0.64 eV without RPBE)", "signs": "agree"}, "desorption": {"about": "Whole, by detailed balance with an ideal gas, assuming that every collision sticks with no barrier, on 15 sites a nm². It may react sooner. The adsorbate's atoms vibrate harmonically on a rigid slab, with imaginary modes and those under 50 cm⁻¹ raised to that, which understates the entropy of what is loosely bound.", "°C": [200, 300, 400], "rev-vdW-DF2_zero_point_change_on_adsorbing_eV": -0.0, "free_energy_of_adsorption_at_10_Pa_eV": {"rev-vdW-DF2": [0.7, 0.91, 1.12], "r²SCAN+rVV10": [0.72, 0.93, 1.14], "optB88-vdW": [0.6, 0.82, 1.03]}, "log10_rate_constant_per_s": {"rev-vdW-DF2": [11.4, 11.9, 12.3], "r²SCAN+rVV10": [11.6, 12.1, 12.4], "optB88-vdW": [10.4, 11.1, 11.6], "range": [1.2, 1.0, 0.8]}, "unbound_at_this_structure_or_too_weakly_bound_for_a_rate_in": ["RPBE"]}, "in_rev-vdW-DF2": {"bonded": "no bond to the slab", "bonds_to_the_slab_Å": "none, and the nearest contact is 2.63 Å", "own_bonds_Å": {"C1–C4": 1.53, "C4–C7": 1.53, "C7–C10": 1.53, "C10–C13": 1.53, "C1–C16": 1.53, "C13–C16": 1.53}, "bader_charge_e": -0.09, "bader_charges_e": {"C1": 0.05, "C4": 0.04, "C7": 0.05, "C10": 0.04, "C13": 0.04, "C16": 0.04}, "work_function_eV": {"clean": 4.29, "with_it": 4.19}, "largest_move_of_a_slab_atom_Å": 0.01, "wavenumbers_cm-1": "28 33 47 48 52 59 230 232 372 420 422 502 765 769 791 852 854 885 885 1011 1018 1018 1040 1081 1089 1138 1237 1243 1248 1253 1305 1314 1326 1327 1339 1340 1413 1427 1429 1431 1435 1448 2817 2889 2891 2902 2907 2908 2936 2945 2948 2949 2952 2955", "structure_Å": "C1 0.00 0.00 4.10; H2 -0.06 -0.06 5.20; H3 0.56 -0.89 3.77; C4 0.76 1.27 3.71; H5 0.92 1.26 2.61; H6 1.76 1.28 4.16; C7 -0.02 2.54 4.08; H8 -0.08 2.61 5.18; H9 0.52 3.43 3.73; C10 -1.43 2.52 3.49; H11 -1.36 2.56 2.39; H12 -1.99 3.42 3.80; C13 -2.20 1.25 3.89; H14 -2.37 1.26 4.99; H15 -3.19 1.24 3.42; C16 -1.41 -0.01 3.51; H17 -1.34 -0.07 2.41; H18 -1.96 -0.92 3.84"}, "run_times": ["a search for a fragment's poses with the learned potential PET-MAD (102 atoms): 1,345 s on 16 vCPUs (Intel Xeon).", "relaxations with a learned potential, and not DFT (102 atoms): 18 s on one shared H100.", "rev-vdW-DF2 relaxation of a slab, 6 runs (84 to 102 atoms): 24 to 319 s each on 16 vCPUs (AMD EPYC, Intel Xeon).", "rev-vdW-DF2 single point on a slab, with a search for lower electronic states, 3 runs (84 to 102 atoms): 22 to 315 s each on 16 vCPUs (AMD EPYC).", "r²SCAN+rVV10 single point on a slab, with a search for lower electronic states, 2 runs (84 to 102 atoms): 122 to 133 s each on 16 vCPUs (AMD EPYC).", "optB88-vdW single point on a slab, with a search for lower electronic states, 2 runs (84 to 102 atoms): 37 to 97 s each on 16 vCPUs (AMD EPYC, Intel Xeon).", "RPBE single point on a slab, with a search for lower electronic states, 2 runs (84 to 102 atoms): 27 to 114 s each on 16 vCPUs (AMD EPYC, Intel Xeon).", "rev-vdW-DF2 force constants of an adsorbate by finite differences in the DFT code, 3 runs (102 atoms): 461 to 1,292 s each on 16 vCPUs (AMD EPYC, Intel Xeon)."]}